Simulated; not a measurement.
{"formula": "Zn4TeSe3", "space_group": "R3m", "property": "a calculation that gave no result", "of": {"calculation": "a search for hops corrected by DFT", "settings": {"ion": "Zn", "by": "interstitial", "directions": 1}}, "method": {"name": "a search for hops corrected by DFT, for the crystal as relaxed in r²SCAN+rVV10", "program": "UPET 0.3.1, and the DFT code"}, "notes": ["The remaining notes are on the crystal's structure and ground state.", "Without spin–orbit coupling, a narrow gap in r²SCAN+rVV10 of a compound of Sb, Te, Hg or Tl can be too wide as well as too narrow.", "With spin–orbit coupling a gap in r²SCAN+rVV10 is usually too narrow, so it needn't be nearer the real one than the gap without."], "structure": {"cell": {"a": 4.07, "c": 39.843}, "sites": [["Zn", "3a", 0, 0, 0], ["Zn", "3a", 0, 0, 0.2418], ["Zn", "3a", 0, 0, 0.4943], ["Zn", "3a", 0, 0, 0.7469], ["Te", "3a", 0, 0, 0.3077], ["Se", "3a", 0, 0, 0.061], ["Se", "3a", 0, 0, 0.5557], ["Se", "3a", 0, 0, 0.8083]], "relaxed_in": "r²SCAN+rVV10", "starting_structure": "a calculated one from the Alexandria database"}, "ground_state": {"method": "r²SCAN+rVV10", "program": "dft", "energy_above_hull_meV_per_atom": 23, "magnetic_order": "none"}, "notes_on_the_results": {"notes": ["No barrier is given for interstitial Zn, since one candidate hop's saddle wasn't reached or wasn't sought, and the learned potential's rough energy halfway along it leaves open that this hop gives a lower path. The search ran in the learned potential PET-MAD, in a supercell of 128 atoms that repeats every 16.3 Å, with the crystal's lattice held. The interstitial is made by adding Zn²⁺, against a uniform background charge. As the potential relaxes it, without DFT, the interstitial can rest in several forms. Form A is at (0.33, 0.67, 0.29), with 1 Se at 2.48 Å and 3 Te at 2.62 Å. Form B, which is 0.25 eV higher, is at (0.67, 0.33, 0.20), with 4 Se at 2.47 Å and 6 Zn at 2.97 to 3.04 Å. Form C, which is 0.25 eV higher, is at (0.33, 0.67, 0.04), with 3 Se at 2.50 Å and 1 Te at 2.64 Å. Form D, which is 0.30 eV higher, is at (0.00, 0.00, 0.12), with 4 Se at 2.47 Å and 6 Zn at 2.97 to 3.02 Å. Energies are counted from the interstitial's lowest form, and the potential's values, with the same correction for the cell's size, are in brackets. Those values, all of the potential's other figures below and the lengths of the hops come from structures that the potential relaxed and DFT didn't. The interstitial's hop calculated in r²SCAN+rVV10 is one from form A to form A, of 4.07 Å along a, with its saddle at 0.51 eV (0.52). For the lowest interstitial, DFT's energy is that of a structure which the potential relaxed and DFT didn't. The potential's own energies, on structures that it relaxed and DFT didn't, give 0.52 eV. Taken as they stand, DFT's give a path in the ab plane at 0.51 eV, which includes +0.01 eV for the cell's size, from structures that the potential relaxed and DFT didn't. That figure fails a check, so it may be far off, and doesn't count as a value. In the supercell the potential has 0.51 eV for the saddle that limits its own easiest path, and on the same structures, with no atom moved, a second potential, PET-OMat, has 0.36 eV."]}, "run_times": {"this_calculation": ["The learned potential PET-MAD, relaxations and nudged elastic bands for an interstitial's hops, then single points of the smaller cell in PET-OMat (129 atoms, at least 30 paths, minima and saddles relaxed again with 257 atoms): 65 min on 16 vCPUs (Intel Xeon).", "The learned potential PET-MAD, finite-difference Hessian to precondition DFT's steps, 2 runs (129 atoms): 2.0 min each on 4 vCPUs (Intel Xeon).", "r²SCAN+rVV10 single point, 3 runs (129 atoms, 1 k-point, charged cell): 46 to 54 s each on 16 vCPUs (AMD EPYC), summing to 2.5 min.", "Together these used 18 vCPU-hours."]}}